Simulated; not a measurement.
{"formula": "KTl2RuBr8", "space_group": "P2/m", "property": "orbital make-up of the electronic states", "method": {"name": "r²SCAN+rVV10, with Löwdin's projections of the states", "program": "our DFT code", "known_error": "In our tests on 61 crystals, our DFT code and VASP agreed within 0.05 eV on a centre and 1 point on a share nine times in ten, but another choice of orbitals often changes a share by 10 to 60% of itself, and typically moves a centre by 0.1 eV, or by 0.3 for an early metal's d and 0.7 for a metal's p."}, "notes": ["Our DFT code projects the states on free atoms' orbitals, made orthogonal by Löwdin's method, and our own script averages over energy, so counts and shares are approximate.", "A shell's centre is the mean energy of the middle 80% of its filled states, over all its element's atoms, and its marks are the means around their 10% and 90% points. Its count includes its share of the bonds, so a formally empty shell has one too.", "Energies are from the Fermi level, and states are counted down to −12 eV, or −17 for K 3p, Tl 6s, Tl 6p and Br 4p. A shell may have gaps between its marks, so its centre is a mean and needn't be a level. Weight in a distant band can pull a mark far out, and the centre too.", "Densities of states are of both spins, and are converged to about 5%, except beside narrow peaks and in dips. Those at the Fermi level are averaged over about 0.1 eV, so beside a steep edge they take in its tail.", "The empty d shell of K isn't projected on, though those of Ca, Sr and Ba are. So the other atoms' figures take in part of that weight, and can read up to about a fifth higher than they would beside one of those three.", "The rest of the states lies in shells that aren't named, such as most elements' outer s, or in no orbital, as between the atoms. Most metals' empty p shells aren't projected on, so their neighbours' counts and shares take in part of that weight.", "These states are calculated without spin–orbit coupling, which would split Br 4p and Tl 6p."], "caution": "The crystal's structure or ground state is in some doubt; see the notes after the results.", "values": {"filled_shells": {"K 3p": {"electrons_per_atom": 6.0, "centre_eV": -13.27, "lower_mark_eV": -13.3, "upper_mark_eV": -13.2}, "Tl 6s": {"electrons_per_atom": 1.6, "centre_eV": -5.19, "lower_mark_eV": -7.0, "upper_mark_eV": -0.7}, "Tl 6p": {"electrons_per_atom": 1.2, "centre_eV": null, "lower_mark_eV": null, "upper_mark_eV": -2.0}, "Ru 4d": {"electrons_per_atom": 6.9, "centre_eV": -2.31, "lower_mark_eV": -4.7, "upper_mark_eV": -0.4}, "Br 4p": {"electrons_per_atom": 5.3, "centre_eV": -2.95, "lower_mark_eV": -4.9, "upper_mark_eV": -1.6}}, "states_at_the_fermi_level_per_eV_per_atom": 0.58, "mean_states_per_eV_per_atom_in_ranges_from_the_fermi_level": {"−1.5 to 0 eV": 0.37, "−0.3 to 0 eV": 0.28, "0 to 0.3 eV": 0.53, "0 to 1.5 eV": 0.17}, "shares_at_the_fermi_level_percent": {"Br 4p": 53, "Tl 6s": 28, "Ru 4d": 17, "the rest": 2}, "states_at_the_fermi_level_per_eV_per_atom_of_its_element": {"Tl 6s": 0.97, "Tl 6p": 0.013, "Ru 4d": 1.15, "Br 4p": 0.46}}, "structure": {"cell": {"a": 6.213, "b": 8.898, "c": 7.105, "beta": 110.8}, "sites": [["K", "1a", 0, 0, 0], ["Tl", "2k", 0, 0.251, 0.5], ["Ru", "1b", 0, 0.5, 0], ["Br", "2m", 0.3013, 0, 0.7042], ["Br", "2n", 0.2445, 0.5, 0.7916], ["Br", "4o", 0.2501, 0.3037, 0.2263]], "relaxed_in": "r²SCAN+rVV10", "starting_structure": "a calculated one from the Alexandria database"}, "ground_state": {"method": "r²SCAN+rVV10", "program": "our DFT code", "energy_above_hull_meV_per_atom": 70, "magnetic_order": "none"}, "notes_on_the_results": {"notes": ["Part of Tl 6p lies far down, among the s bands, which pull its lower mark down to −15.5 eV, and can pull its centre too, which comes out at −6.17 eV, so neither is given as a value.", "Within 1.5 eV of the Fermi level the density of states, per eV and atom and averaged over about 0.1 eV, is highest (0.69) at −0.45 eV. It stays above half of that from −0.62 to −0.33 eV. Within 1.5 eV of the Fermi level it is lowest (0.000) at +1.15 eV.", "The remaining notes are on the crystal's structure and ground state.", "The crystal's strongest bonds, judged by their lengths, formed layers before its relaxation, and now form a three-dimensional network.", "In our runs, under 1% of the halogen-rich crystals that began from a measured structure were metals without moments. So the real crystal may distort, split its valences or take moments, and have a gap, though HSE06 seldom opened one in such a metal's own structure."]}, "run_times": {"this_property": ["Our DFT code, r²SCAN+rVV10 single point with density of states (12 atoms, 144 k-points, 960-point k-mesh for the density of states): 90 s on 16 vCPUs (Intel Xeon)."]}}